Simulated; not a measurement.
{"formula": "Cs3Mo2I9", "space_group": "P6_3/mmc", "property": "electric field gradients and quadrupole couplings", "method": {"name": "r²SCAN+U+rVV10 (U = 2.7 eV on Mo)", "program": "dft", "known_error": "In our tests on 74 crystals, none a known magnet or with a U, 83 quadrupole couplings lay typically 10% from the measured ones, but small ones can be far off, and in four salts with nearly degenerate d orbitals Fe's Mössbauer splittings were mostly 1.6 to 3 times too large."}, "notes": ["The gradients are for atoms at rest. Vzz is the tensor's principal value of largest size. A coupling is the size of eQVzz/h, for the isotope's tabulated quadrupole moment Q (Stone, IAEA, INDC(NDS)-0833, 2021). A site's number counts its element's sites in the structure's order.", "Spin–orbit coupling is left out, which can move the gradients at and beside I. In our tests it moved some heavy elements' by next to nothing, and Bi's in Bi₂Se₃ by over half.", "The gradients are those of the magnetic state, whose order, uneven filling of the orbitals or slight distortion can give a site a gradient or an asymmetry that the structure's symmetry forbids. Where it makes a site's atoms differ, the largest is given. An NQR line leaves out the hyperfine field of that order, which would split it.", "The remaining notes are on the crystal's structure and ground state.", "r²SCAN+U+rVV10 can choose the wrong magnetic order, or give one to a crystal that really has none."], "caution": "The crystal's structure or ground state is in some doubt; see the notes after the results.", "structure": {"cell": {"a": 8.124, "c": 20.361}, "sites": [["Cs", "2b", 0, 0, 0.25], ["Cs", "4f", "1/3", "2/3", 0.0709], ["Mo", "4f", "1/3", "2/3", 0.663], ["I", "6h", 0.5035, 0.007, 0.25], ["I", "12k", 0.169, 0.338, 0.5872]], "relaxed_in": "r²SCAN+U+rVV10 (U = 2.7 eV on Mo)", "starting_structure": "a measured one from the Crystallography Open Database"}, "values": {"sites": {"Cs1": {"Vzz_1e21_V_per_m2": -2.16, "asymmetry": 0.0, "isotope": "133Cs", "quadrupole_coupling_size_MHz": 0.179, "highest_NQR_line_MHz": 0.038}, "Cs2": {"Vzz_1e21_V_per_m2": 3.05, "asymmetry": 0.0, "isotope": "133Cs", "quadrupole_coupling_size_MHz": 0.253, "highest_NQR_line_MHz": 0.054}, "Mo": {"Vzz_1e21_V_per_m2": -0.07, "asymmetry": 0.51, "isotope": "95Mo", "quadrupole_coupling_size_MHz": 0.037, "highest_NQR_line_MHz": 0.011}, "I1": {"Vzz_1e21_V_per_m2": -31.8, "asymmetry": 0.42, "Vzz_axis": "at right angles to c", "isotope": "127I", "quadrupole_coupling_size_MHz": 529, "highest_NQR_line_MHz": 154}, "I2": {"Vzz_1e21_V_per_m2": 40.2, "asymmetry": 0.02, "Vzz_axis": "towards a neighbouring Mo", "isotope": "127I", "quadrupole_coupling_size_MHz": 669, "highest_NQR_line_MHz": 201}}}, "ground_state": {"method": "r²SCAN+U+rVV10", "program": "dft", "energy_above_hull_meV_per_atom": 0, "magnetic_order": "antiferromagnetic"}, "notes_on_the_results": {"notes": ["By Löwdin's projections, I1's p orbital along the axis of Vzz holds 1.87 electrons, and the two across it 1.70 each on average; I2's p orbital along the axis of Vzz holds 1.59 electrons, and the two across it 1.85 each on average. These counts move charge from anions to cations, so they compare only between sites with like neighbours, and to about 0.03 electron. In our tests such counts followed large changes of a gradient, but not always those of about 10%.", "The remaining notes are on the crystal's structure and ground state.", "A U works against bonds between atoms of Mo or W, and favours moments in their place. In this crystal, atoms of Mo or W have moments, and their polyhedra share edges or faces. Not all such neighbours really bond. But if these do, their moments, their couplings and the gap may be false, and a form with shorter bonds may be more stable.", "The ground state's band edges weren't searched for again with spin–orbit coupling, so its gap with that may be too wide.", "The gap in r²SCAN+U+rVV10 may be too narrow, but a U on Mo or W can also open a gap in a crystal that is really a metal."]}, "run_times": {"this_property": ["r²SCAN+U+rVV10 single point with electric field gradients (56 atoms, 24 k-points, spin-polarised): 3.9 min on 32 vCPUs (AMD EPYC).", "r²SCAN+U+rVV10 single point (56 atoms, 24 k-points, spin-polarised): 5.5 min on 32 vCPUs (AMD EPYC).", "Together these used 5.0 vCPU-hours."]}}